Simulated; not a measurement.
{"formula": "C4H5LiO2", "space_group": "C2/c", "property": "refractive index and optical absorption", "method": {"name": "r²SCAN+rVV10 by independent particles, moved to HSE06's gap, without excitons, local fields, phonons or spin–orbit coupling", "program": "dft", "known_error": "In our tests on 54 crystals with direct gaps over 1.2 eV, it missed the refractive index measured below the gap by 3% on average, while Abbe numbers were about a quarter too high, and absorption near the edge was often only half the measured."}, "notes": ["Local fields would lower the index and the absorption most for light polarised perpendicular to its layers. In our tests on four layered semiconductors, that index less the one within the layers was 0.2 to 0.6 too high, so a large birefringence may be half the real one, and a small one many times too small or of the wrong sign.", "Coordinates of k are in the reciprocal axes of the conventional cell.", "The remaining notes are on the crystal's structure and ground state.", "The gap in r²SCAN+rVV10 is typically 20 to 30% too narrow, by our tests."], "structure": {"cell": {"a": 21.005, "b": 5.039, "c": 8.522, "beta": 104.27}, "sites": [["Li", "8f", 0.2459, 0.1477, 0.1474], ["H", "8f", 0.0055, 0.2856, 0.1081], ["H", "8f", 0.0564, 0.0002, 0.1263], ["H", "8f", 0.0678, 0.2726, 0.0041], ["H", "8f", 0.1079, 0.4445, 0.7551], ["H", "8f", 0.1359, -0.0057, 0.3925], ["C", "8f", 0.0557, 0.2162, 0.1173], ["C", "8f", 0.1025, 0.3406, 0.2569], ["C", "8f", 0.1386, 0.2088, 0.3841], ["C", "8f", 0.1839, 0.3442, 0.5214], ["O", "8f", 0.1966, 0.4125, 0.0088], ["O", "8f", 0.2082, 0.2066, 0.6466]], "relaxed_in": "r²SCAN+rVV10", "starting_structure": "a measured one from the Crystallography Open Database"}, "values": {"refractive_index_at_long_wavelengths": 1.64, "electronic_permittivity": 2.69, "refractive_index_at_589_nm": 1.67, "refractive_index_at_589_nm_by_polarisation": {"at 27° from a": 1.5, "along b": 1.65, "at 41° from c": 1.84}, "birefringence_at_long_wavelengths": 0.305, "birefringence_at_589_nm": 0.345, "abbe_number": 30, "onset_of_direct_absorption_at_1_per_μm_eV": 5.19, "onset_above_band_gap_eV": 0.17, "onset_of_direct_absorption_at_10_per_μm_eV": 5.23, "direct_absorption_at_589_nm_per_μm": 0, "efficiency_of_an_ideal_solar_cell_0.5_μm_thick_by_direct_absorption_percent": 0.0}, "ground_state": {"method": "r²SCAN+rVV10", "program": "dft", "energy_above_hull_meV_per_atom": 129, "magnetic_order": "none"}, "notes_on_the_results": {"notes": ["Every transition is moved up by 0.99 eV, which makes the least direct gap 5.19 eV, as in HSE06. The band gap in HSE06 is 5.02 eV, and without phonons nothing is absorbed between the two.", "The transition across r²SCAN+rVV10's least direct gap, at a point near k = (0.58, 0, −0.07), is weak: its Kane energy 2|p|²/m is 0.05 eV, as a mean over polarisations. The first transition at that point whose mean Kane energy is 1 eV or more lies 0.18 eV higher. But absorption is strong just above that gap, so the transition across the least direct gap doesn't describe the edge.", "Some polarisation reaches 1 per μm at 5.19 eV, and at 5.31 eV all of them do, a spread of 0.13 eV. The first polarisation lies along b and the last at 36° from a, 90° apart.", "Up to 12 eV, the mean ε₂, smoothed, has 5 peaks, of which the lowest in energy and the most prominent are 3.4 at 5.4 eV, 1.4 at 7.0 eV, 1.8 at 9.7 eV and 2.1 at 11.2 eV.", "The onsets share the error of HSE06's gap. In our tests on crystals other than halides to which it gave 4 to 6 eV, HSE06 missed 14 measured band gaps by 0.4 eV on average, nearly always too narrow, and 28 edges of absorption by as much, either way.", "The remaining notes are on the crystal's structure and ground state.", "Its volume ends 8% smaller than in the measured structure from which it began. The calculation leaves out thermal and zero-point expansion."]}, "run_times": {"this_property": ["HSE06 single point with band energies (48 atoms, 15 k-points, bands at 6 k-points): 30 s on 16 vCPUs (AMD EPYC).", "r²SCAN+rVV10 single point with independent-particle optics, 2 runs (48 atoms, 48 k-points): 25 s (1 k-point for the optics, 71 empty bands) and 2.5 min (111 empty bands) on 16 vCPUs (AMD EPYC).", "Together these used 55 vCPU-minutes."]}}